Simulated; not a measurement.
{"formula": "Rb2SeI2Cl4", "space_group": "I4/m", "property": "point defect", "of": {"defect": "F on I's site"}, "method": {"name": "r²SCAN+rVV10 supercell at one k-point, searched from several starting structures in PBEsol, corrected for its size, and set against HSE06's band edges", "program": "VASP 6.6.1, with our DFT code for the band edges and the permittivity, and pydefect 0.10.1 for the correction"}, "notes": ["Charges from +2 to −2 were calculated, in a supercell of 54 atoms whose images lie 12.6 Å apart. There, at one mean-value k-point, away from Γ, VASP relaxed 16 defect structures with PBEsol, and then, with r²SCAN+rVV10, the best at each charge that the defect held. A relaxation stops, often at its first step in the second functional, once it is predicted to gain under 4 meV more in the first or 8 meV in the second, and that gain is counted. One that runs out of steps may have up to 50 meV left. The size correction (after Kumagai and Oba) uses a static permittivity of 8.0 to 11.1 by axis.", "An electron that might trap itself beside it wasn't sought. Only the nearest neighbours are listed, so longer bonds may be left out.", "The remaining notes are on the crystal's structure and ground state.", "The gap of a halide in r²SCAN+rVV10 is typically 25 to 35% too narrow, by our tests.", "With spin–orbit coupling a gap in r²SCAN+rVV10 is usually too narrow, so it needn't be nearer the real one than the gap without."], "caution": "Some of these results are doubtful; see the notes after them.", "values": {"stable_charges": null, "transition_levels": null, "formation_energy_with_fermi_level_at_valence_band_top_eV": null, "formation_energy_with_fermi_level_in_mid_gap_eV": null}, "structure": {"cell": {"a": 7.555, "c": 10.117}, "sites": [["Rb", "4d", 0, 0.5, 0.25], ["Se", "2a", 0, 0, 0], ["I", "4e", 0, 0, 0.2762], ["Cl", "8h", 0.2048, 0.2466, 0]], "relaxed_in": "r²SCAN+rVV10", "starting_structure": "a calculated one, made by putting other elements into a structure from the Materials Project or the Crystallography Open Database and relaxing it with the learned potential PET-OMat"}, "ground_state": {"method": "r²SCAN+rVV10", "program": "our DFT code", "energy_above_hull_meV_per_atom": 37, "magnetic_order": "none"}, "notes_on_the_results": {"notes": ["The band edges are HSE06's, by our DFT code, 2.0 eV apart. Aligned by the mean electrostatic potential, HSE06's valence-band top lies 0.18 eV below r²SCAN+rVV10's, and its conduction-band bottom 0.20 eV above r²SCAN+rVV10's, whose gap is 1.62 eV with the supercell's settings. These values leave out spin–orbit coupling, which narrows the ground state's gap by 0.18 eV. Unless it is said below, a deep level stays put while those edges move, so its depth changes by that edge's shift.", "The defect's levels aren't settled, since at a charge of +2 and −2 the whole cell rearranged. Started from the same rearrangement, the perfect supercell gains nothing that matters in PBEsol, so the rearrangement is the defect's own, and reaches too far for this cell.", "The study goes on without counting those runs of the defect, so none of the numbers below is settled. That leaves no calculated state at a charge of +2 and −2, though one there may be stable. It may lie far lower, so any formation energy below may be far too high, and any charge beyond those that were calculated is a guess. As the Fermi level rises through the gap, the defect's charge goes from +1 to 0, then −1. (+1/0) lies 0.39 eV above the valence-band top and 1.62 eV below the conduction-band bottom: its hole traps itself on a single I (one with 4 Rb and 1 Se neighbours). That comes from the closed shell's own orbital, counted from the band edge, which avoids the self-interaction that spreads such a carrier. This level moves with that edge, so HSE06's shift is no part of its depth. This study doesn't try the perfect crystal, which may trap a hole as deeply by itself. (0/−1) lies 1.91 eV above the valence-band top and 0.09 eV below the conduction-band bottom.", "At a charge of 0, it has 1 Se at 1.93 Å and 2 Rb at 3.22 to 3.29 Å, where I had 1 Se at 2.79 Å and 4 Rb at 3.79 Å (of which 2 Rb are now 4.06 to 4.16 Å away), and lies 0.9 Å off the site. At a charge of −1, with one unpaired electron and 68% of the atoms' spin on one Se and one I, it has 1 Se at 1.93 Å and 2 Rb at 3.01 to 3.20 Å, where I had 1 Se at 2.79 Å and 4 Rb at 3.79 Å (of which 2 Rb are now 4.29 to 4.48 Å away), and lies 1.0 Å off the site, and one Cl atom has moved 0.7 Å towards the defect's site. At a charge of +1 the defect has the trapped hole. 62% of its orbital is on one I, with 22% on one Cl nearby. The I's bond to Se, of 2.81 Å, lengthens by 0.16 Å, and its 4 bonds to Rb, of 3.74 to 3.82 Å, lengthen by between 0.05 and 0.21 Å. Farther out, two Cl at 3.72 Å move most, by 0.45 to 0.58 Å.", "Formation energy, not settled: 0.35 eV with the Fermi level in mid-gap (−0.04 eV at the valence-band top and 0.26 eV at the conduction-band bottom), with chemical potentials, counted from the elements at 0 K, of −2.47 eV for F and 0.00 eV for I, in equilibrium with solid RbCl from the Materials Project, solid SeI₃ from OQMD, solid Rb₂SeCl₆ from the Materials Project and solid RbSeF₅ (structure by analogy). By these energies the crystal can't form from Cl₂ and I₂ at 1000 K and 1 bar (−1.20 eV for Cl and −1.06 eV for I), so, of the growths that its competing phases allow, the one that needs the least of those gases is taken, whether or not it is the best. Where the energy is below zero, the defect would form until it had moved the Fermi level. These energies put the crystal 37 meV per atom above its competing phases of other formulas, so it is taken as level with them, which narrows the chemical potentials' range or fixes them.", "At a charge of +1 the defect can capture an electron from the conduction-band bottom, which frees 1.62 eV. Its luminescence isn't settled, since its levels aren't, so these numbers are only for information. The atoms then move, by 10.5 amu^½ Å in mass-weighted distance, and give 0.81 eV to phonons, so the emission peaks at 0.80 eV. Of that relaxation, 0.19 eV is the correction for the cell's size, mostly for the ions' polarisation beyond it. The motion and its forces are only those within the cell. By the forces that set off that motion, the phonons' mean energy is 26 meV, and so the Huang–Rhys factor is 32. That makes the band 0.34 eV wide at half its height in the cold, and 0.50 eV at 300 K. The two states' parabolas cross 0.20 eV up, which is the classical barrier to capture without light. Any error in HSE06's gap passes into these energies.", "At a charge of +2 and −2 at least one starting structure didn't settle, or rearranged the whole cell, and is left out.", "These further numbers aren't settled. A state at a charge of −2 isn't counted, since the whole cell rearranged. If it is counted, then by r²SCAN+rVV10's own states, at 0, −1 and −2, without the trapped one, (0/−2) lies 0.11 eV below the conduction-band bottom."], "on_the_method": {"known_error": "This sort of defect wasn't checked systematically, but donors' levels deeper than 0.1 eV were 0.4 eV from measured ones on average, and anion vacancies' 0.6 eV; formation energies were 0.5 eV off for Schottky and Frenkel pairs, nearly all in halides, and a like calculation of neutral oxygen vacancies was 0.8 eV off."}}, "run_times": {"this_property": ["Our DFT code, r²SCAN single point, 2 runs (9 atoms): 6 s (3×3×3 k-mesh) and 9 s (5×5×5 k-mesh) on 4 vCPUs (Intel Xeon).", "Our DFT code, r²SCAN single point with band energies, 3 runs (9 atoms): from 11 s (3×3×3 k-mesh, bands at 46 k-points) to 15 s (4×4×4 k-mesh, bands at 4 k-points) on 4 vCPUs (Intel Xeon), summing to 37 s.", "Our DFT code, HSE06 single point with band energies (9 atoms, 3×3×3 k-mesh, bands at 4 k-points): 43 s on 16 vCPUs (Intel Xeon).", "Our DFT code, r²SCAN DFPT Γ-point phonons, permittivity and Born charges with their ground state (9 atoms, 4×4×4 k-mesh, 6×6×6 k-mesh for the density and further k-points of its own for the field's response): 74 s on 16 vCPUs (Intel Xeon).", "pydefect, finite-size charge corrections, 20 runs: 1 to 4 s each on 4 vCPUs, summing to 44 s.", "Its runs, timed or not, include those on the perfect crystal, and any on an element, but not those behind its hull of competing phases."]}}